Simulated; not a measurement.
{"material": "amorphous Ga₂O₃ on monolayer MoS₂", "family": "amorphous insulators on monolayer channels", "design": {"channel": "MoS2", "host": "Ga", "guest": null, "share": 0.1, "nitrogen": 0}, "what": "band alignment of amorphous Ga₂O₃ and monolayer MoS₂, as the mean of 15 stacks", "method": "A stack is periodic, with one perfect trigonal prismatic sheet of 12 formula units between the two faces of a film of the insulator. The film was melted and quenched alone by the learned potential PET-MAD, with every mass set to 25 u, and four hydrogens on each face, which extra anions balance (two H₂O in an oxide). Restraints kept it within 21 Å, the anions apart, and each hydrogen on an anion near its face. That potential, with D3's dispersion, laid the sheet on the film and set the stack's height. Then r²SCAN+rVV10 relaxed its atoms for up to about eight steps at Γ, and r²SCAN at one other k-point lined up the sheet and the film's middle by the potentials at their atoms. The insulator's edges are medians over 6 cells of the glass alone, which PET-MAD quenched and r²SCAN relaxed. They are from PBE0 with 1/ε∞ of exact exchange, in one snapshot of PET-MAD's zero-point and 300 K vibrations. The sheet is cut from the 2H crystal, as r²SCAN+rVV10 relaxes that. Its edges are the free sheet's in HSE06, each moved as spin–orbit coupling moves r²SCAN's. The code is our DFT code, but for the crystal, the spin–orbit shifts and the glass's ε∞, which are VASP's. The optical permittivity is from r²SCAN in VASP.", "check_against_measurements": {"summary": "This method failed its check, against 20 barriers for holes by photoemission on MoS₂ and WS₂ of one or more layers. A change of insulator was 1.31 eV off (root mean square), where 0.5 was allowed and predicting no change gives 1.28. The values were 1.0 eV off, and the worst, one each of TiO₂ and ZnO, 2.5 eV. Three changes of channel on silica were 0.95 eV off, against 0.57. Six conduction edges by internal photoemission were from 0.4 eV too low to 1.4 eV too high. These figures are from before hydrogen was tethered to the anions in the melt. The channel's gap, which the barrier for electrons subtracts, is unchecked, as are the density, the permittivity and the bonds.", "properties": {}}, "caveats": ["The barriers rest on the dipoles of the film's faces, which the potential and the assumed amount of hydrogen set, and the standard errors leave that out. The potential feels no long-range field, and nothing keeps a film unpolarised. So a stack's barriers are for the film's middle, between faces whose own can differ by 2 eV. An insulator that is grown on a sheet may meet it quite differently, and its screening of the sheet's gap isn't included.", "A stack has a gap if r²SCAN gives it over 0.3 eV at its one k-point. The others are averaged in, and the mean is unsound if they are the majority.", "By our own rule, a cell is partly crystallised if its cations' strongest Bragg peak is over half a perfect crystal's. Glassy ones have 0.15 to 0.4 of it, and some lie between.", "The hybrid's gaps of these glasses can miss those of real films by about 2 eV either way. Silica's is 9.9 eV against a measured 8.9 (Afanas'ev and Stesmans, 2000).", "The quick quench leaves defects in some films, such as molecules of water, or silicon with under four anions."], "percent_of_stacks_with_a_gap": 100.0, "channel_gap_ev": 2.088, "values": {"electron_barrier_ev": 0.221, "hole_barrier_ev": 2.376, "insulator_gap_ev": 4.686, "density_g_cm3": 4.987, "optical_permittivity": 3.396}, "standard_errors_of_sampling": {"electron_barrier_ev": 0.126, "hole_barrier_ev": 0.113, "insulator_gap_ev": 0.081, "density_g_cm3": 0.094, "optical_permittivity": 0.054}, "standard_deviation_between_stacks_ev": 0.428, "with_the_glass_edges_from": {"r2scan": {"electron_barrier_ev": -0.537, "hole_barrier_ev": 1.021}, "hse06": {"electron_barrier_ev": -0.186, "hole_barrier_ev": 1.825}, "dielectric_dependent_pbe0_at_rest": {"electron_barrier_ev": 0.293, "hole_barrier_ev": 2.529}}, "partly_crystallised_but_counted_with_the_rest": {"stacks": "0 of 15", "cells_of_the_glass": "0 of 6"}, "estimate_for_four_sheets": {"how": "No such stack was calculated. Four free sheets' edges are placed by the potentials at their outermost sheet's atoms, in the monolayer's line-up. They are from a 6×6 k-mesh, which can widen the gap by about 0.1 eV.", "electron_barrier_ev": 0.229, "hole_barrier_ev": 2.916, "channel_gap_ev": 1.541}, "definitions": "The barrier for holes is the channel's valence edge less the insulator's, and that for electrons is the insulator's conduction edge less the channel's. By our own rule, the glass's valence edge passes over one filled level for every 20 anions, which in oxides usually puts it 0.2 to 0.7 eV under the highest, and with nitrogen can put it further. Its conduction edge passes over up to as many empty levels that are spread over fewer than ten atoms.", "run_times": ["r²SCAN and HSE06 on the channel in our DFT code, 2 runs (3 to 12 atoms): 8 to 30 s each on 16 vCPUs (AMD EPYC, Intel Xeon).", "melt, quench and vibrations of the glass with PET-MAD, 6 runs (125 atoms): 2,142 to 2,286 s each on 4 vCPUs (AMD EPYC).", "r²SCAN relaxation of the glass in our DFT code, 6 runs (125 atoms): 135 to 645 s each on 16 vCPUs (AMD EPYC, Intel Xeon).", "levels of the glass in our DFT code, once with HSE06 and twice with dielectric-dependent PBE0, 6 runs (125 atoms): 434 to 827 s each on 16 vCPUs (AMD EPYC).", "melt and quench of the film with PET-MAD, 16 runs (147 atoms): 1,385 to 2,966 s each on 4 vCPUs (AMD EPYC, Intel Xeon).", "relaxation of the sheet on the film with PET-MAD and D3, 16 runs (183 atoms): 419 to 687 s each on 4 vCPUs (AMD EPYC).", "r²SCAN+rVV10 relaxation of the stack in our DFT code, 15 runs (183 atoms): 72 to 253 s each on 16 vCPUs (AMD EPYC, Intel Xeon).", "r²SCAN+rVV10 relaxation of the stack in our DFT code, with no result as it stopped with an error, 2 runs: 187 to 217 s each on 16 vCPUs (AMD EPYC)."]}